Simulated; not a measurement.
{"subject": "A step of wet etching: the Sc–N bond of ScF₂(H₂O)–NHSc(OH)₂(H₂O), attacked in water by HF₂⁻, with 3 further water molecules", "context": "The cluster is a free molecule that stands for one site of ScN, with no lattice to hold it. A metal starts with at most four neighbours here, fewer than it has in many solids, and so may react far more easily than its film. Its levels include its uptake of water, which is taken to be fast, so they aren't like for like with a nonmetal's. It can take up only the case's own few waters, which it shares with any second metal, so it may still have too few. The etchant is met in buffered and dilute HF. Clusters and etchants are crossed systematically, so this needn't be a workable etch, and one step's rate isn't a film's etch rate.", "cluster_smiles": "[OH][Sc]([OH])(<-[OH2])[NH:2][Sc:1](<-[OH2])([F])[F]", "etchant_smiles": "[F-:3].F", "numbered_atoms": "1 is the centre, 2 leaves it, and 3 or an atom like it attacks. Protons on N, O, S and halogens are free to move, so the names are of the starting forms.", "total_charge": -1, "method": {"search": "A learned potential (OrbMol-v2), with a correction for the solvent that we fitted to DFT, searched at random for the complexes, intermediates and saddles, with protons passing directly or by way of the other molecules. It kept only paths on which the named etchant breaks the named bond, though a water may bind the centre too, and which leave the cluster's other bonds whole. So an attack by another of the molecules, on another bond or on a capping group may be faster. It also left out structures with a further bridge to a metal, which can be much lower. Most of that search ran on a quicker network that we taught to copy the potential, which then refined the lowest. A second search tried more of the waters on each metal, and other ways of sharing them and their protons, at the minima and saddles of the likelier paths, and a third did so again at those that then seemed to decide the barrier. DFT converged those that seemed clearly lower, and ωB97M-V chose among them. B3LYP-D4 binds each of a metal's ligands about 10 kJ/mol more weakly than ωB97M-V. That, and its liking for H₃O⁺, were then allowed for in choosing those forms, the paths and the side wells. All structures are closed shells, so no path by way of radicals, or of the solid's own electrons and holes, was searched.", "structures_and_vibrations": "B3LYP-D4 in PySCF, in a C-PCM continuum of water with SMD's radii (but at least 2 Å for metals), then converged the lowest candidates, followed each saddle downhill to both its ends by relaxations in short steps, and gave the vibrations, by differences of its forces. Its basis is def2-SVP on H to F, and def2-TZVP on heavier atoms without the main groups' f functions, with diffuse functions on N, chalcogens and halogens. Every structure, vibration and energy here is from DFT or beyond. ", "energies": "Final energies are single points by PySCF, in the def2-TZVPD basis with density fitting, in SMD's continuum of water at 25 °C, with SMD18's radii for Br and I and at least 2 Å for each metal. Elements past Kr have def2's scalar-relativistic core potentials, and there is no other relativity, no spin–orbit coupling and no counterpoise correction. The second continuum is C-PCM, with 1.2 times the van der Waals radii (1.32 Å for H, and at least 2.4 Å for metals) and no surface tensions. The values in a vacuum are on the same structures. There most ions with two or more negative charges don't bind their last electrons, which only the basis holds in. CCSD(T) is a composite estimate of its basis limit in a vacuum, with ωB97M-V's solvation energy added: Hartree–Fock in quadruple zeta, MP2's correlation extrapolated from triple and quadruple zeta (both by PySCF), and Psi4's DLPNO-CCSD(T) less its local MP2 in triple zeta, with its normal cut-offs, but for a tight one on pairs and looser ones on triples. The bases are jun-cc-pV(n+d)Z for H, B to F and Al to Cl, cc-pwCVnZ for the d block, and aug-cc-pwCVnZ less its highest diffuse shell for the heavier p block, with core potentials from Cu on. The d block's outer cores and the heavier p block's d shells are correlated, and other cores are frozen. On 14 small reactions of ours, the local approximation was 0.014 eV (0.6% of their mean size) from canonical CCSD(T) on average, and at most 0.04 eV (3%), and bound every complex a little too weakly.", "charges_and_bond_orders": "Charges, Wiberg's bond orders (both in intrinsic atomic orbitals) and frontier levels are ωB97M-V's in SMD. Atoms are numbered by their lines in that point's own structure, and angles are in degrees.", "free_energies": "A free energy adds to each method's energy the zero-point and thermal terms of a rigid rotor and harmonic oscillator, with Grimme's free-rotor entropy for soft modes, at 1 mol/L. Each state is the lowest arrangement that was found for it, with no symmetry number or entropy of conformers, so values are for one bond. Changes of conformer and of hydrogen bonds, the moves of protons away from an intermediate's centre or within the reactants' and products' complexes, and a metal's uptake of water are all taken to be fast.", "barriers_and_rates": "The barrier is the largest rise in free energy along the path, from the separate reactants, their complex, or any intermediate that is reached before that rise's top. B3LYP-D4, with estimated thermal terms, judges which minima off the path are so reached. But where such a minimum seemed deep enough to raise the barrier, and its way in lay within about 30 kJ/mol of that top, ωB97M-V at 25 °C settles it for all methods. Every method's barrier is along the path that is lowest by ωB97M-V, which needn't be its own lowest. Rates are Eyring's, with no tunnelling or recrossing. The continuum is that of pure water at 25 °C at every temperature, which is a rough stand-in for a hot or concentrated bath, and its own entropy is counted in the energy. Bringing molecules together costs a gas's entropy here, so a barrier from the separate reactants probably grows too fast with temperature, by roughly 15 kJ/mol in 100 K, and these rates give no reliable activation energy."}, "known_errors": "These calculations missed their check against measurements, in every method. On 31 measured rates of molecules in water, ωB97M-V's barriers are 13 kJ/mol (17%) off on average, which is over a hundredfold in rate. It orders 49 of 53 clearly different pairs of molecules' rates rightly, but its differences are about as far off as the measured ones are large. Against 19 etch rates of Si, Ge and their compounds, each taken as one site's barrier, it's 27 kJ/mol (30%) off, and orders only 16 of 21 clear pairs rightly, so it doesn't predict selectivities. Its 22 activation energies are 30 kJ/mol (51%) too low on average. No molecule tested an oxidation, fluoride's attack on Si, or any bond of Si or Ge but Si–O, and nothing tested HfO₂, ZrO₂, a low-k film or any III–V compound but AlN. For metals, ωB97M-V's barriers are 15 kJ/mol (29%) too low on average for eight exchanges on dissolved Al and Ga. Against nine etch rates of metals' oxides they are 44 (54%) too low, and order only 8 of 14 clear pairs rightly. In our own tests, three new searches in place of the one, with an earlier and less thorough way of following them up, moved 102 barriers by 4 kJ/mol (6%) on average, 13 of them by over 10, and by at most 26. Converging and vibrating the structures again in a triple-zeta basis on every atom moved 21 smaller cases' barriers by 1.2 kJ/mol (1.4%) on average, and by at most 4. The forces leave out the grid's response. Adding it, on a finer grid, moved 34 structures' free energies by 0.3 kJ/mol on average (0.4% of a typical barrier), and by at most 3.", "separate_reactants": {"about": "The zero of every level is the cluster alone at 1 mol/L, and the etchant together with its waters at 1 mol/L, each in the continuum. The cluster's form has NH₂(Sc)(Sc) and OH(Sc) in place of the named form's NH(Sc)(Sc) and OH₂(Sc), since none was found that is clearly lower by ωB97M-V. Its metal has taken up no more water there, so the other levels include any that it then binds. The etchant's waters are arranged as in a further search, for forms with fewer hydrogen bonds, whose softer vibrations lower the free energy. ", "cluster": {"centre": "Sc6", "centre's_charge": 1.55, "centre's_neighbours": [{"atoms": "Sc6–N5", "group": "NH₂(Sc), which leaves", "length_ang": 2.152, "bond_order": 0.49, "charge": -1.04, "hydrogen_bonds_accepted": 0}, {"atoms": "Sc6–O7", "group": "OH", "length_ang": 1.992, "bond_order": 0.63, "charge": -0.88, "hydrogen_bonds_accepted": 1, "angle_from_the_leaving_atom": 104}, {"atoms": "Sc6–F8", "group": "F", "length_ang": 1.918, "bond_order": 0.66, "charge": -0.62, "hydrogen_bonds_accepted": 0, "angle_from_the_leaving_atom": 110}, {"atoms": "Sc6–F9", "group": "F", "length_ang": 1.91, "bond_order": 0.67, "charge": -0.62, "hydrogen_bonds_accepted": 0, "angle_from_the_leaving_atom": 107}], "highest_filled_eV": -10.775, "lowest_empty_eV": 0.477}, "etchant_with_its_waters": {"molecules": "HF₂⁻ + 3 H₂O", "highest_filled_eV": -11.33, "imaginary_modes_counted_as_real_per_cm": ["52i"]}}, "mechanism": "binding first: the metal takes a new group, beside its waters or in place of one, and the bond breaks afterwards", "lowest_path_found": [{"point": "the reactants' complex", "molecules": "Sc₂H₁₄NO₇F₂⁺ + 2 F⁻", "free_energy_at_25_C_kJ_per_mol": {"ωB97M-V": -77.5, "PBE0-D3(BJ)": -61.8, "r²SCAN-D4": -80.8, "LC-ωPBE-D3(BJ)": -67.4, "ωB97M-V in C-PCM": -105.2}, "energy_without_thermal_terms_by_ωB97M-V_kJ_per_mol": -176.8, "centre": "Sc6", "centre's_charge": 1.41, "centre's_neighbours": [{"atoms": "Sc6–N5", "group": "NH₂(Sc), which leaves", "length_ang": 2.206, "bond_order": 0.46, "charge": -1.01, "hydrogen_bonds_accepted": 0}, {"atoms": "Sc6–O7", "group": "OH₂", "length_ang": 2.196, "bond_order": 0.33, "charge": -0.78, "hydrogen_bonds_accepted": 0, "angle_from_the_leaving_atom": 92}, {"atoms": "Sc6–F8", "group": "F", "length_ang": 1.947, "bond_order": 0.62, "charge": -0.63, "hydrogen_bonds_accepted": 0, "angle_from_the_leaving_atom": 95}, {"atoms": "Sc6–F9", "group": "F", "length_ang": 1.944, "bond_order": 0.63, "charge": -0.63, "hydrogen_bonds_accepted": 0, "angle_from_the_leaving_atom": 97}, {"atoms": "Sc6–O13", "group": "OH₂", "length_ang": 2.238, "bond_order": 0.3, "charge": -0.78, "hydrogen_bonds_accepted": 0, "angle_from_the_leaving_atom": 91}, {"atoms": "Sc6–O14", "group": "OH₂", "length_ang": 2.286, "bond_order": 0.27, "charge": -0.71, "hydrogen_bonds_accepted": 0, "angle_from_the_leaving_atom": 173}], "imaginary_modes_counted_as_real_per_cm": ["15i"]}, {"point": "saddle 1", "what": "Between the two ends of its descents, Sc6–F11 forms.", "unstable_mode_per_cm": "124i", "that_mode_mostly_changes": ["Sc6–F11"], "free_energy_at_25_C_kJ_per_mol": {"ωB97M-V": -54.7, "PBE0-D3(BJ)": -33.6, "r²SCAN-D4": -58.0, "LC-ωPBE-D3(BJ)": -42.7, "ωB97M-V in C-PCM": -83.5}, "energy_without_thermal_terms_by_ωB97M-V_kJ_per_mol": -159.8, "centre": "Sc6", "centre's_charge": 1.47, "centre's_neighbours": [{"atoms": "Sc6–N5", "group": "NH₂(Sc), which leaves", "length_ang": 2.182, "bond_order": 0.45, "charge": -1.03, "hydrogen_bonds_accepted": 0}, {"atoms": "Sc6–F8", "group": "F", "length_ang": 1.912, "bond_order": 0.69, "charge": -0.6, "hydrogen_bonds_accepted": 0, "angle_from_the_leaving_atom": 107}, {"atoms": "Sc6–F9", "group": "F", "length_ang": 1.94, "bond_order": 0.62, "charge": -0.63, "hydrogen_bonds_accepted": 0, "angle_from_the_leaving_atom": 145}, {"atoms": "Sc6–F11", "group": "F", "length_ang": 2.787, "bond_order": 0.1, "charge": -0.68, "hydrogen_bonds_accepted": 3, "angle_from_the_leaving_atom": 76}, {"atoms": "Sc6–O12", "group": "OH₂", "length_ang": 2.215, "bond_order": 0.32, "charge": -0.73, "hydrogen_bonds_accepted": 0, "angle_from_the_leaving_atom": 93}, {"atoms": "Sc6–O13", "group": "OH₂", "length_ang": 2.18, "bond_order": 0.36, "charge": -0.73, "hydrogen_bonds_accepted": 0, "angle_from_the_leaving_atom": 82}]}, {"point": "intermediate 1", "what": "an intermediate with the bond whole, and a new group other than water on the metal", "molecules": "Sc₂H₁₄NO₇F₃ + F⁻", "free_energy_at_25_C_kJ_per_mol": {"ωB97M-V": -115.3, "PBE0-D3(BJ)": -87.9, "r²SCAN-D4": -113.2, "LC-ωPBE-D3(BJ)": -99.0, "ωB97M-V in C-PCM": -157.3}, "energy_without_thermal_terms_by_ωB97M-V_kJ_per_mol": -217.2, "centre": "Sc6", "centre's_charge": 1.41, "centre's_neighbours": [{"atoms": "Sc6–N5", "group": "NH₂(Sc), which leaves", "length_ang": 2.276, "bond_order": 0.36, "charge": -1.02, "hydrogen_bonds_accepted": 0}, {"atoms": "Sc6–O7", "group": "OH₂", "length_ang": 2.248, "bond_order": 0.29, "charge": -0.76, "hydrogen_bonds_accepted": 0, "angle_from_the_leaving_atom": 83}, {"atoms": "Sc6–F8", "group": "F", "length_ang": 1.967, "bond_order": 0.59, "charge": -0.66, "hydrogen_bonds_accepted": 0, "angle_from_the_leaving_atom": 91}, {"atoms": "Sc6–F9", "group": "F", "length_ang": 1.986, "bond_order": 0.57, "charge": -0.66, "hydrogen_bonds_accepted": 0, "angle_from_the_leaving_atom": 167}, {"atoms": "Sc6–F11", "group": "F", "length_ang": 1.965, "bond_order": 0.59, "charge": -0.66, "hydrogen_bonds_accepted": 0, "angle_from_the_leaving_atom": 94}, {"atoms": "Sc6–O12", "group": "OH₂", "length_ang": 2.264, "bond_order": 0.28, "charge": -0.76, "hydrogen_bonds_accepted": 0, "angle_from_the_leaving_atom": 86}]}, {"point": "saddle 2", "what": "Between the two ends of its descents, Sc6–F11 forms.", "unstable_mode_per_cm": "118i", "that_mode_mostly_changes": ["Sc6–F11"], "free_energy_at_25_C_kJ_per_mol": {"ωB97M-V": -87.7, "PBE0-D3(BJ)": -60.0, "r²SCAN-D4": -86.2, "LC-ωPBE-D3(BJ)": -68.6, "ωB97M-V in C-PCM": -112.9}, "energy_without_thermal_terms_by_ωB97M-V_kJ_per_mol": -190.3, "centre": "Sc6", "centre's_charge": 1.45, "centre's_neighbours": [{"atoms": "Sc6–N5", "group": "NH₂(Sc), which leaves", "length_ang": 2.173, "bond_order": 0.49, "charge": -1.0, "hydrogen_bonds_accepted": 0}, {"atoms": "Sc6–F8", "group": "F", "length_ang": 1.917, "bond_order": 0.69, "charge": -0.6, "hydrogen_bonds_accepted": 0, "angle_from_the_leaving_atom": 106}, {"atoms": "Sc6–F9", "group": "F", "length_ang": 1.996, "bond_order": 0.51, "charge": -0.64, "hydrogen_bonds_accepted": 1, "angle_from_the_leaving_atom": 89}, {"atoms": "Sc6–F10", "group": "F", "length_ang": 1.99, "bond_order": 0.51, "charge": -0.62, "hydrogen_bonds_accepted": 1, "angle_from_the_leaving_atom": 91}, {"atoms": "Sc6–F11", "group": "F", "length_ang": 2.848, "bond_order": 0.09, "charge": -0.68, "hydrogen_bonds_accepted": 3, "angle_from_the_leaving_atom": 93}, {"atoms": "Sc6–O13", "group": "OH₂", "length_ang": 2.257, "bond_order": 0.28, "charge": -0.75, "hydrogen_bonds_accepted": 0, "angle_from_the_leaving_atom": 150}]}, {"point": "intermediate 2", "what": "an intermediate with the bond whole, and a new group other than water on the metal", "molecules": "Sc₂H₁₂NO₆F₄⁻ + H₂O", "free_energy_at_25_C_kJ_per_mol": {"ωB97M-V": -136.2, "PBE0-D3(BJ)": -101.5, "r²SCAN-D4": -130.6, "LC-ωPBE-D3(BJ)": -113.4, "ωB97M-V in C-PCM": -166.7}, "energy_without_thermal_terms_by_ωB97M-V_kJ_per_mol": -236.5, "centre": "Sc6", "centre's_charge": 1.4, "centre's_neighbours": [{"atoms": "Sc6–N5", "group": "NH₂(Sc), which leaves", "length_ang": 2.207, "bond_order": 0.46, "charge": -0.99, "hydrogen_bonds_accepted": 0}, {"atoms": "Sc6–F8", "group": "F", "length_ang": 2.012, "bond_order": 0.49, "charge": -0.65, "hydrogen_bonds_accepted": 1, "angle_from_the_leaving_atom": 88}, {"atoms": "Sc6–F9", "group": "F", "length_ang": 1.975, "bond_order": 0.58, "charge": -0.66, "hydrogen_bonds_accepted": 0, "angle_from_the_leaving_atom": 97}, {"atoms": "Sc6–F10", "group": "F", "length_ang": 2.043, "bond_order": 0.44, "charge": -0.65, "hydrogen_bonds_accepted": 1, "angle_from_the_leaving_atom": 85}, {"atoms": "Sc6–F11", "group": "F", "length_ang": 2.046, "bond_order": 0.43, "charge": -0.65, "hydrogen_bonds_accepted": 1, "angle_from_the_leaving_atom": 104}, {"atoms": "Sc6–O13", "group": "OH₂", "length_ang": 2.31, "bond_order": 0.26, "charge": -0.71, "hydrogen_bonds_accepted": 0, "angle_from_the_leaving_atom": 177}]}, {"point": "saddle 3", "what": "Between the two ends of its descents, Sc6–N5 breaks and H20 moves from O7 to N5.", "unstable_mode_per_cm": "218i", "that_mode_mostly_changes": ["N5–H20"], "free_energy_at_25_C_kJ_per_mol": {"ωB97M-V": -88.8, "PBE0-D3(BJ)": -65.8, "r²SCAN-D4": -97.5, "LC-ωPBE-D3(BJ)": -69.7, "ωB97M-V in C-PCM": -117.0}, "energy_without_thermal_terms_by_ωB97M-V_kJ_per_mol": -187.6, "centre": "Sc6", "centre's_charge": 1.45, "centre's_neighbours": [{"atoms": "Sc6–N5", "group": "NH₂(Sc), which leaves", "length_ang": 2.929, "bond_order": 0.11, "charge": -0.99, "hydrogen_bonds_accepted": 1}, {"atoms": "Sc6–O7", "group": "OH₂", "length_ang": 2.213, "bond_order": 0.3, "charge": -0.8, "hydrogen_bonds_accepted": 0, "angle_from_the_leaving_atom": 58}, {"atoms": "Sc6–F8", "group": "F", "length_ang": 1.979, "bond_order": 0.53, "charge": -0.63, "hydrogen_bonds_accepted": 1, "angle_from_the_leaving_atom": 80}, {"atoms": "Sc6–F9", "group": "F", "length_ang": 1.919, "bond_order": 0.68, "charge": -0.61, "hydrogen_bonds_accepted": 0, "angle_from_the_leaving_atom": 154}, {"atoms": "Sc6–F10", "group": "F", "length_ang": 1.993, "bond_order": 0.51, "charge": -0.62, "hydrogen_bonds_accepted": 1, "angle_from_the_leaving_atom": 107}, {"atoms": "Sc6–F11", "group": "F", "length_ang": 2.003, "bond_order": 0.47, "charge": -0.64, "hydrogen_bonds_accepted": 1, "angle_from_the_leaving_atom": 75}], "other_changing_bonds": [{"atoms": "N5–H20", "length_ang": 1.517, "bond_order": 0.26}, {"atoms": "O7–H20", "length_ang": 1.077, "bond_order": 0.57}]}, {"point": "the products' complex", "molecules": "ScH₁₀NO₅ + ScH₄O₂F₄⁻", "free_energy_at_25_C_kJ_per_mol": {"ωB97M-V": -202.7, "PBE0-D3(BJ)": -170.6, "r²SCAN-D4": -200.4, "LC-ωPBE-D3(BJ)": -185.1, "ωB97M-V in C-PCM": -240.4}, "energy_without_thermal_terms_by_ωB97M-V_kJ_per_mol": -291.9, "centre": "Sc6", "centre's_charge": 1.4, "centre's_neighbours": [{"atoms": "Sc6–N5", "group": "NH₃(Sc), which leaves", "length_ang": 6.621, "bond_order": 0, "charge": -0.81, "hydrogen_bonds_accepted": 0}, {"atoms": "Sc6–O7", "group": "OH₂", "length_ang": 2.237, "bond_order": 0.3, "charge": -0.76, "hydrogen_bonds_accepted": 0}, {"atoms": "Sc6–F8", "group": "F", "length_ang": 1.984, "bond_order": 0.54, "charge": -0.68, "hydrogen_bonds_accepted": 0}, {"atoms": "Sc6–F9", "group": "F", "length_ang": 1.971, "bond_order": 0.58, "charge": -0.66, "hydrogen_bonds_accepted": 0}, {"atoms": "Sc6–F10", "group": "F", "length_ang": 1.97, "bond_order": 0.58, "charge": -0.66, "hydrogen_bonds_accepted": 0}, {"atoms": "Sc6–F11", "group": "F", "length_ang": 2.039, "bond_order": 0.44, "charge": -0.63, "hydrogen_bonds_accepted": 1}, {"atoms": "Sc6–O12", "group": "OH₂", "length_ang": 2.264, "bond_order": 0.28, "charge": -0.76, "hydrogen_bonds_accepted": 0}]}], "barrier": {"at_25_C_kJ_per_mol": {"ωB97M-V": 47.4, "PBE0-D3(BJ)": 35.7, "r²SCAN-D4": 33.2, "LC-ωPBE-D3(BJ)": 43.6, "ωB97M-V in C-PCM": 49.7}, "range_over_the_methods_kJ_per_mol": 16.5, "that_range_as_percent_of_ωB97M-V's_barrier": 35, "by_ωB97M-V_it_runs": "from intermediate 2 to saddle 3", "its_parts_by_ωB97M-V_kJ_per_mol": {"energy_in_a_vacuum": 25.1, "the_continuum": 23.8, "zero_point_energy": -4.6, "thermal_enthalpy": -3.8, "minus_T_times_entropy": 6.9}, "the_same_rise_by_the_structures'_B3LYP-D4_kJ_per_mol": 41.7}, "rates": [{"celsius": 25, "barrier_by_ωB97M-V_kJ_per_mol": 47.4, "log10_of_the_rate_per_second_with_1_mol_per_L_of_etchant": {"ωB97M-V": 4.5, "PBE0-D3(BJ)": 6.5, "r²SCAN-D4": 7.0, "LC-ωPBE-D3(BJ)": 5.2, "ωB97M-V in C-PCM": 4.1}}, {"celsius": 80, "barrier_by_ωB97M-V_kJ_per_mol": 48.6, "log10_of_the_rate_per_second_with_1_mol_per_L_of_etchant": {"ωB97M-V": 5.7, "PBE0-D3(BJ)": 7.4, "r²SCAN-D4": 7.8, "LC-ωPBE-D3(BJ)": 6.2, "ωB97M-V in C-PCM": 5.3}}], "net_reaction": {"about": "That bond's reaction with the neutral reagent, between separate molecules in the continuum with no explicit water, each at 1 mol/L but for water, which is pure. The form of [OH][Sc]([OH])(<-[OH2])[NH][Sc](<-[OH2])([F])[F] that is used has NH₂(Sc)(Sc) and OH(Sc) in place of the named form's NH(Sc)(Sc) and OH₂(Sc), since none was found that is clearly lower by ωB97M-V. The form of [NH2][Sc]([OH])([OH])<-[OH2] that is used has NH₃(Sc) and OH(Sc) in place of the named form's NH₂(Sc) and OH₂(Sc), since none was found that is clearly lower by ωB97M-V. Against eight measured equilibria, ωB97M-V's net reactions are 28 kJ/mol (109%) too favourable for the four in which HF replaces a borate's OH, and 6 (47%) off on average for the rest. Against the NBS tables (Wagman et al., J. Phys. Chem. Ref. Data 11, Suppl. 2, 1982), ωB97M-V in SMD hydrates a lone HF 14 kJ/mol (43%) too weakly, and a water 4 kJ/mol (16%) too strongly, which by itself makes the side with HF too high.", "smiles": "F + [OH][Sc]([OH])(<-[OH2])[NH][Sc](<-[OH2])([F])[F] >> [NH2][Sc]([OH])([OH])<-[OH2] + [OH2]->[Sc]([F])([F])[F]", "free_energy_at_25_C_kJ_per_mol": {"ωB97M-V": -113.5, "PBE0-D3(BJ)": -105.8, "r²SCAN-D4": -113.3, "LC-ωPBE-D3(BJ)": -114.2, "CCSD(T)": -110.4, "ωB97M-V in C-PCM": -104.9}, "energy_without_thermal_terms_by_ωB97M-V_kJ_per_mol": -99.7}, "other_saddles_or_held_points": {"about": "These are the structures' own B3LYP-D4 energies, with no thermal terms, above the reactants' complex. None is on the paths above.", "list": [{"between": ["the products' complex", "intermediate 1"], "is_a_saddle": false, "energy_kJ_per_mol": 33.1, "changing_bonds_ang": ["N–Sc 3.79"]}]}, "starts_in_the_search": 11200, "series": ["MF₂(H₂O)–NHM(OH)₂(H₂O), in which what changes is the element M", "ScF₂(H₂O)–NHSc(OH)₂(H₂O) with each etchant"], "structures_ang": {"the separate cluster": ["O -0.539 1.293 -2.183", "Sc 0.206 -0.291 -1.379", "O 0.479 -1.817 -2.525", "O 1.953 0.216 -0.275", "N -1.124 -0.804 0.246", "Sc -0.887 0.396 2.017", "O 1.046 0.877 2.007", "F -1.377 -0.634 3.559", "F -2.022 1.917 1.810", "H -0.835 1.536 -3.070", "H 0.369 -1.975 -3.472", "H 2.707 -0.392 -0.223", "H 1.711 0.511 0.684", "H -0.991 -1.793 0.490", "H -2.097 -0.730 -0.074", "H 1.401 1.692 2.391"], "the reactants' complex": ["O -1.493 0.486 -3.537", "Sc -1.009 0.377 -1.643", "O -0.438 2.277 -1.243", "O -1.747 -1.706 -1.588", "N 0.996 -0.386 -1.341", "Sc 1.884 -0.178 0.668", "O 0.152 -1.122 1.633", "F 3.369 0.936 0.079", "F 2.788 -1.899 0.695", "F -1.445 0.867 2.218", "F -1.098 -2.943 0.434", "O -2.466 0.588 -0.037", "O 0.731 1.702 1.045", "O 2.574 0.168 2.819", "H -1.368 1.286 -4.067", "H 0.094 2.786 -1.871", "H -0.344 -1.872 1.162", "H -1.551 -2.253 -2.363", "H 1.035 -1.371 -1.618", "H 0.358 2.054 0.178", "H -0.532 -0.467 1.933", "H 2.136 -0.370 3.499", "H -2.094 0.723 0.910", "H -3.139 -0.107 0.031", "H -0.083 1.511 1.585", "H -1.488 -2.264 -0.754", "H 2.542 1.080 3.152", "H 1.636 0.099 -1.979"], "saddle 1": ["O -1.869 1.827 -1.859", "Sc -1.134 0.823 -0.313", "O -0.452 2.323 0.890", "O -1.411 -1.241 -1.146", "N 0.926 0.540 -1.061", "Sc 2.479 -0.234 0.263", "O -0.720 -0.535 1.536", "F 4.132 0.517 -0.339", "F 2.828 -1.182 1.919", "F -3.686 -1.832 -0.174", "F 0.597 -2.288 0.187", "O 2.787 -2.055 -0.960", "O 1.900 1.504 1.445", "O -3.214 0.518 0.432", "H -1.358 2.494 -2.337", "H -0.949 2.586 1.678", "H -0.199 -1.314 1.198", "H -0.689 -1.803 -0.765", "H 0.886 -0.031 -1.911", "H 2.068 1.503 2.399", "H -0.150 -0.100 2.189", "H -3.879 1.101 0.037", "H 1.896 -2.439 -0.714", "H 2.813 -1.972 -1.926", "H 0.952 1.887 1.295", "H -2.287 -1.613 -0.811", "H -3.513 -0.448 0.228", "H 1.245 1.462 -1.378"], "intermediate 1": ["O -2.569 0.811 -0.540", "Sc -0.351 0.305 -0.749", "O 1.465 -0.290 -1.386", "O -1.343 -1.401 -1.916", "N -0.355 -0.859 1.069", "Sc 1.329 -0.910 2.600", "O 2.618 -1.126 0.771", "F 1.182 -2.864 2.765", "F 3.044 -0.770 3.590", "F -3.087 0.172 -2.981", "F 0.143 -0.462 4.101", "O 1.553 1.310 2.212", "O -0.787 1.308 -2.758", "O 0.147 2.018 0.169", "H -2.752 1.735 -0.311", "H 1.559 -0.917 -2.117", "H 3.513 -0.761 0.825", "H -1.708 -2.128 -1.389", "H -0.486 -1.847 0.825", "H -0.161 1.110 -3.471", "H 2.225 -0.809 -0.113", "H 0.425 2.821 -0.294", "H 1.357 1.884 2.968", "H -2.995 0.649 -1.430", "H -1.680 0.974 -3.063", "H -2.110 -1.002 -2.418", "H 1.014 1.670 1.429", "H -1.190 -0.620 1.614"], "saddle 2": ["O 0.538 3.220 0.138", "Sc -1.409 -0.261 -0.943", "O -1.637 -1.763 -2.230", "O -0.792 -1.886 0.561", "N 0.728 0.136 -1.394", "Sc 2.292 -0.416 0.011", "O -2.270 1.241 -1.913", "F 3.913 -0.518 -1.007", "F 1.734 -2.324 -0.160", "F 2.458 1.471 0.621", "F 0.502 -0.369 2.226", "O -3.386 -0.691 0.136", "O 2.941 -0.919 2.114", "O -1.080 1.132 0.820", "H 0.580 3.946 0.778", "H -1.902 -1.628 -3.150", "H -2.762 1.140 -2.738", "H 0.014 -2.316 0.195", "H 0.919 -0.351 -2.275", "H 2.016 -0.784 2.473", "H -3.340 -1.299 0.891", "H -0.476 0.672 1.464", "H -3.882 0.081 0.453", "H 1.324 2.652 0.334", "H 3.171 -1.846 2.283", "H -0.415 -1.414 1.352", "H -0.596 1.960 0.574", "H 0.818 1.133 -1.613"], "intermediate 2": ["O 1.468 0.667 -2.640", "Sc -0.308 -1.646 -0.323", "O 0.911 -1.885 -1.911", "O -1.707 -0.940 1.314", "N 1.106 -0.445 0.839", "Sc 0.734 1.695 1.231", "O -0.081 -3.422 0.538", "F 1.890 2.101 -0.364", "F 2.173 1.944 2.562", "F -0.603 1.015 2.618", "F -0.909 2.144 0.098", "O -1.066 0.153 -1.500", "O 0.399 3.916 1.769", "O -2.236 -2.428 -1.249", "H 1.677 1.161 -1.814", "H 1.593 -2.570 -1.894", "H -2.627 -0.738 1.090", "H -1.372 -0.178 1.867", "H 1.200 -0.891 1.757", "H 1.441 -0.290 -2.379", "H 0.310 -4.190 0.101", "H 2.026 -0.542 0.401", "H -2.728 -3.125 -0.786", "H -0.350 0.415 -2.121", "H -1.128 0.942 -0.891", "H -0.059 4.490 1.136", "H -2.899 -1.789 -1.556", "H 1.145 4.435 2.110"], "saddle 3": ["O -1.038 -0.723 -1.444", "Sc -1.249 0.509 0.442", "O -2.005 -1.223 1.164", "O -3.022 1.178 -0.843", "N 0.710 0.315 1.405", "Sc 2.486 -0.457 -0.793", "O 3.223 -0.240 1.283", "F 1.865 -2.238 -0.197", "F 4.201 -0.820 -1.573", "F 1.360 -0.544 -2.434", "F 2.382 1.542 -0.879", "O -0.690 -3.155 -0.136", "O -1.993 1.784 1.774", "O -0.165 2.074 -0.783", "H -0.181 -0.587 -1.922", "H -2.293 -1.269 2.085", "H 0.254 -2.885 -0.086", "H -3.360 2.082 -0.752", "H 0.467 -0.277 2.206", "H 2.197 0.020 1.479", "H 3.752 0.550 1.473", "H 0.824 1.254 1.805", "H -1.165 -2.549 0.496", "H -2.971 1.006 -1.797", "H -1.019 -1.676 -1.195", "H -0.491 2.254 -1.677", "H 0.819 1.950 -0.863", "H -2.897 2.124 1.762"], "the products' complex": ["O -1.732 0.852 2.739", "Sc -1.032 -0.439 0.963", "O -0.286 -1.604 -0.511", "O -1.574 1.232 -0.397", "N -0.448 -2.035 2.542", "Sc 1.902 1.307 -2.668", "O 2.428 0.665 -0.591", "F 3.357 0.081 -3.228", "F 1.268 1.702 -4.492", "F 3.064 2.890 -2.509", "F 0.340 2.230 -1.738", "O 0.518 -0.484 -2.698", "O -2.941 -1.054 0.962", "O 0.727 0.569 1.309", "H -1.080 1.197 3.369", "H -0.698 -2.454 -0.721", "H 0.780 -1.197 -3.299", "H -0.834 1.635 -0.944", "H -0.872 -2.946 2.347", "H 0.563 -2.187 2.578", "H 2.985 -0.121 -0.502", "H -0.738 -1.779 3.489", "H 0.212 -0.940 -1.837", "H -2.315 1.079 -1.002", "H -2.489 0.562 3.270", "H 0.826 1.332 1.893", "H 1.748 0.632 0.182", "H -3.678 -0.727 1.493"]}, "run_times": ["search by a learned potential (OrbMol-v2) plus a model of solvation (28 atoms): 562 s on 32 vCPUs (Intel Xeon).", "convergence of saddles, with the descents to their ends, by B3LYP-D4 in C-PCM water, in PySCF, 8 runs (28 atoms): 577 to 1,009 s each on 16 vCPUs (AMD EPYC).", "relaxation of the lowest candidates by B3LYP-D4 in C-PCM water, in PySCF, 9 runs (28 atoms): 368 to 746 s each on 16 vCPUs (AMD EPYC, Intel Xeon).", "search by a learned potential (OrbMol-v2) plus a model of solvation, 11 runs (11 to 28 atoms): 44 to 2,372 s each on 16 vCPUs (AMD EPYC, Intel Xeon).", "vibrations by B3LYP-D4 in C-PCM water, in PySCF, 10 runs (28 atoms): 704 to 1,192 s each on 32 vCPUs (AMD EPYC, Intel Xeon).", "def2-TZVPD single points in PySCF, in four functionals in SMD water, and in ωB97M-V also in C-PCM and a vacuum, 16 runs (28 atoms): 830 to 1,416 s each on 8 vCPUs (AMD EPYC, Intel Xeon).", "relaxation of the lowest candidates by B3LYP-D4 in C-PCM water, in PySCF (16 atoms): 419 s on 8 vCPUs (AMD EPYC).", "vibrations by B3LYP-D4 in C-PCM water, in PySCF (16 atoms): 328 s on 16 vCPUs (AMD EPYC).", "relaxation of the lowest candidates by B3LYP-D4 in C-PCM water, in PySCF, 7 runs (2 to 12 atoms): 12 to 139 s each on 4 vCPUs (AMD EPYC, Intel Xeon).", "vibrations by B3LYP-D4 in C-PCM water, in PySCF, 6 runs (2 to 12 atoms): 7 to 189 s each on 4 vCPUs (AMD EPYC, Intel Xeon).", "def2-TZVPD single points in PySCF, in four functionals in SMD water, and in ωB97M-V also in C-PCM and a vacuum, 6 runs (2 to 16 atoms): 11 to 558 s each on 4 vCPUs (AMD EPYC, Intel Xeon).", "search by a learned potential (OrbMol-v2) plus a model of solvation, 2 runs (2 to 7 atoms): 11 to 138 s each on 4 vCPUs (AMD EPYC)."]}